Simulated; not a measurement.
{"formula": "BaIn2O4", "space_group": "P2_1/m", "property": "point defect", "of": {"defect": "K on Ba's site"}, "method": {"name": "r²SCAN supercell at one k-point, searched from several starting structures in PBEsol, relaxed in VASP, given its energies by single points in our DFT code, corrected for its size, and set against HSE06's band edges", "program": "VASP 6.6.1 for the supercells' structures, with our DFT code for their energies, our DFT code for the band edges and the permittivity, and pydefect 0.10.1 for the correction", "known_error": "Twenty-four acceptors' levels were 0.26 eV from measured ones on average, and mostly too deep, and localised holes were up to 0.8 eV too deep; formation energies were 0.5 eV off for Schottky and Frenkel pairs, nearly all in halides, and a like calculation of neutral oxygen vacancies was 0.8 eV off. All those tests but the oxygen vacancies' had VASP's energies for the supercells, and not our DFT code's. The cells weren't relaxed again in our DFT code, which would usually change the energies only slightly. A capture's relaxation and emission peak are more sensitive to that."}, "notes": ["Charges from +1 to −1 were calculated, in a supercell of 70 atoms whose images lie 10.2 Å apart. There, at one mean-value k-point, away from Γ, VASP relaxed ten defect structures with PBEsol, and then, with r²SCAN, the best at each charge that the defect held. A relaxation stops, often at its first step in the second functional, once it is predicted to gain under 4 meV more in the first or 8 meV in the second, and that gain is counted. One that runs out of steps may have up to 50 meV left. The size correction (after Kumagai and Oba) uses a static permittivity of 10.5 to 13.6 by axis.", "The remaining notes are on the crystal's structure and ground state.", "The gap in r²SCAN is typically 20 to 30% too narrow, by our tests."], "caution": "Some of these results are doubtful; see the notes after them.", "values": {"host_band_gap_eV": 3.7, "stable_charges": [0, -1], "further_charges_may_be_stable": true, "transition_levels": [{"charges": "0/-1", "above_valence_band_eV": 0.77, "below_conduction_band_eV": 2.93, "kind": "hole localised at the defect"}], "formation_energy_with_fermi_level_at_valence_band_top_eV": {"+1": null, "0": 1.75, "-1": 2.52}, "formation_energy_with_fermi_level_in_mid_gap_eV": 0.67, "growth_for_these_energies": {"favours_the_defect": "most", "chemical_potentials_from_elements_at_0_K_eV": {"K": -2.09, "Ba": -4.84}, "in_equilibrium_with": ["O₂ gas at 1000 K and 1 bar", "solid In₂O₃ from the Materials Project", "solid KInO₂ from the Materials Project"]}, "unpaired_electrons": {"0": 1, "-1": 0}, "capture_of_a_carrier": {"charge_before": 0, "captures": "electron", "zero_phonon_line_eV": 2.93, "relaxation_energy_eV": 0.93, "mean_phonon_energy_meV": 41, "huang_rhys_factor": 22.4, "classical_barrier_to_nonradiative_capture_eV": 1.08, "emission_peak_if_radiative_eV": 2.0, "emission_width_at_300_K_eV": 0.57}}, "structure": {"cell": {"a": 6.379, "b": 4.352, "c": 8.09, "beta": 101.19}, "sites": [["Ba", "2e", 0.2315, 0.25, 0.4267], ["In", "2e", 0.3457, 0.25, 0.8684], ["In", "2e", 0.8442, 0.25, 0.8883], ["O", "2e", 0.0396, 0.25, 0.6946], ["O", "2e", 0.1454, 0.25, 0.0702], ["O", "2e", 0.5593, 0.25, 0.6895], ["O", "2e", 0.6376, 0.25, 0.0693]], "relaxed_in": "r²SCAN", "starting_structure": "a calculated one from the Open Quantum Materials Database"}, "ground_state": {"method": "r²SCAN", "program": "our DFT code", "energy_above_hull_meV_per_atom": 0, "magnetic_order": "none"}, "notes_on_the_results": {"notes": ["Aligned by the mean electrostatic potential, HSE06's valence-band top lies 0.72 eV below r²SCAN's, and its conduction-band bottom 0.21 eV above r²SCAN's, whose gap is 2.78 eV with the supercell's settings. Unless it is said below, a deep level stays put while those edges move, so its depth changes by that edge's shift.", "The formation energies and levels are from single points in our DFT code with r²SCAN, at the same k-point, on the structures that VASP relaxed: the perfect cell's and the defect's at charges of +1, 0 and −1, and also as the trapped hole distorts it. The elements' energies are our DFT code's too, as the chemical potentials are. The structures, the spins, the orbitals that decide which states count and the relaxation that follows a capture are VASP's. So are r²SCAN's own gap and band edges above, and the energy by which the perfect crystal traps a carrier, which therefore compares only roughly with the energies here.", "At the level (0/−1) the hole is localised on a single O (one with 2 Ba, 2 In and 1 K neighbours). Its energy is taken from the orbital that it empties, in the distorted cell with that orbital filled, since r²SCAN would spread it out, and moves with the valence-band top from r²SCAN to HSE06. It isn't known whether the defect can turn positive, since no starting structure put a second hole into the first one's distortion.", "At a charge of −1, it has 7 O at 2.73 to 2.94 Å and 2 In at 3.26 Å, where Ba had 7 O at 2.68 to 2.83 Å and 2 In at 3.31 Å. At a charge of 0 the defect has the localised hole. 80% of its orbital is on one O. The O's 2 bonds to In, of 2.15 Å, lengthen by 0.10 Å, its 2 bonds to Ba, of 2.64 to 2.79 Å, lengthen by between 0.10 and 0.14 Å, and its bond to K, of 2.94 Å, lengthens by 0.14 Å.", "At a charge of +1 it or the atoms near it can rearrange, but the best such structure that was found didn't come out stable: it has 6 O at 2.37 to 2.84 Å, where Ba had 7 O at 2.68 to 2.83 Å (of which 1 O is now 3.03 Å away), and lies 0.3 Å off the site, and one O atom has moved 2.2 Å off its site, and two O have formed a bond of 1.48 Å.", "At a charge of 0 the defect can capture an electron from the conduction-band bottom, which frees 2.93 eV. The atoms then move, by 3.1 amu^½ Å in mass-weighted distance, and give 0.93 eV to phonons, so the emission peaks at 2.00 eV. Of that relaxation, 0.32 eV is the correction for the cell's size, mostly for the ions' polarisation beyond it. The motion and its forces are only those within the cell. By the forces that set off that motion, the phonons' mean energy is 41 meV, and so the Huang–Rhys factor is 22. That makes the band 0.46 eV wide at half its height in the cold, and 0.57 eV at 300 K. The two states' parabolas cross 1.1 eV up, which is the classical barrier to capture without light. Any error in HSE06's gap passes into these energies. Stiff modes rule the phonons' mean energy, so the Huang–Rhys factor is a lower bound. In our tests in GaN, this method's emission peaks were 0.15 to 0.9 eV too low.", "By this method a hole also traps itself in the perfect crystal, by 0.34 eV, so no more than the rest of its depth binds it to the defect.", "O₂ is taken as no richer than at 1000 K and 1 bar, and all else is at 0 K. With the Fermi level less than 1.18 eV below the conduction-band bottom its energy is below zero, so it would form until it had pushed the Fermi level back.", "Only the nearest neighbours are listed, so longer bonds may be left out. HSE06 often makes so wide a gap too narrow, by a few tenths of an eV or, in the widest, by over 2 eV, so levels may lie further from one edge or both than is given, and one just inside the true gap may be missed. The edges' error also passes into the formation energies of charged states, and of those with a shallow or localised carrier.", "With two or more holes, this defect may have a lower structure than the search found, since two O atoms can then bond, and not every pair was tried. So the values that this is likeliest to change aren't given, and the others are for the structures that were found."]}, "run_times": {"this_property": ["Our DFT code, r²SCAN single point (14 atoms, 48 k-points): 9 s on 4 vCPUs (AMD EPYC).", "Our DFT code, HSE06 single point with band energies (14 atoms, 50 k-points, bands at 1 k-point): 73 s on 16 vCPUs (AMD EPYC).", "Our DFT code, r²SCAN single point with band energies (14 atoms, 80 k-points, bands at 4 k-points): 11 s on 4 vCPUs (AMD EPYC).", "Our DFT code, r²SCAN DFPT Γ-point phonons, permittivity and Born charges with their ground state (14 atoms, 72 k-points, further k-points of its own for the field's response): 38 s on 16 vCPUs (AMD EPYC).", "pydefect, finite-size charge corrections, 19 runs: 2 to 4 s each on 4 vCPUs (AMD EPYC), summing to 56 s.", "Our DFT code, r²SCAN single point, 5 runs (70 atoms, 1 k-point): from 21 s (charged cell) to 41 s (spin-polarised) on 4 vCPUs (Intel Xeon), summing to 2.5 min.", "Our DFT code, r²SCAN single point with band energies (14 atoms, 80 k-points, bands at 15 k-points): 23 s on 4 vCPUs (Intel Xeon).", "Its runs, timed or not, include those on the perfect crystal, and any on an element, but not those behind its hull of competing phases."]}}